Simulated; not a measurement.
{"formula": "VCo2Cu", "space_group": "Fm-3m", "property": "plasma frequency and Fermi velocity", "method": {"name": "r²SCAN", "program": "The DFT code and BoltzTraP2 26.3.1", "known_error": "In our tests on 28 metals, its plasma frequencies missed the measured ones by 13% in the median and were mostly too high, most of all in the magnets Fe and FeSn, at 1.7 and 2.6 times the measured."}, "notes": ["BoltzTraP2 interpolated the bands from 3600 irreducible k-points. The sums over the Fermi surface are at 300 K, without spin–orbit coupling, averaged over magnetic domains. The plasma frequency is Drude's, unscreened. All electrons are taken to have one mean free path λ, which isn't calculated. Correlations that make electrons heavier are left out.", "These are the figures of the magnetic order that is given, and can change much with that order.", "The remaining notes are on the crystal's structure and ground state.", "r²SCAN puts the magnetic metals Cr, Fe and Co too low in energy beside many of their compounds, so one that has been made can seem unstable, most of all where that element is among its competing phases.", "r²SCAN can give a metal moments that are too large, or that the real one lacks, and can choose the wrong order."], "caution": "The crystal's structure or ground state is in some doubt; see the notes after the results.", "values": {"plasma_frequency_eV": 3.41, "rms_fermi_velocity_1e5_m_per_s": 2.92, "resistivity_times_mean_free_path_1e-16_ohm_m2": 14.1}, "structure": {"cell": {"a": 5.671}, "sites": [["V", "4a", 0, 0, 0], ["Co", "8c", 0.25, 0.25, 0.25], ["Cu", "4b", 0.5, 0.5, 0.5]], "relaxed_in": "r²SCAN", "starting_structure": "a calculated one from the Alexandria database"}, "ground_state": {"method": "r²SCAN", "program": "dft", "energy_above_hull_meV_per_atom": 60, "magnetic_order": "antiferromagnetic"}, "notes_on_the_results": {"notes": ["On their own k-mesh, these sums have 0.59 states per eV and atom at the Fermi level.", "The remaining notes are on the crystal's structure and ground state.", "In its magnetic order, a distortion strains the crystal by up to 2.6%, which is averaged out in the structure that is given."]}, "run_times": {"this_property": ["r²SCAN single point with band energies, 16 runs (8 atoms, 972 k-points, spin-polarised): from 12 s (bands at 90 k-points) to 24 s (bands at 600 k-points) on 16 vCPUs (AMD EPYC), summing to 5.2 min.", "BoltzTraP2, band interpolation and Boltzmann transport, 4 runs (8 atoms, 10 bands): from 4 s (90 irreducible k-points) to 13 s (1,326 irreducible k-points) on 4 vCPUs (AMD EPYC), summing to 28 s.", "BoltzTraP2, band interpolation and Boltzmann transport (8 atoms, 10 bands, 3,600 irreducible k-points): 73 s on 32 vCPUs (AMD EPYC).", "Together these used 2.1 vCPU-hours."]}}